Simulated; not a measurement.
{"formula": "Pd12Sn3Te", "space_group": "P4/mmm", "property": "orbital make-up of the electronic states", "method": {"name": "r²SCAN, with Löwdin's projections of the states", "program": "our DFT code", "known_error": "In our tests on 61 crystals, our DFT code and VASP agreed within 0.05 eV on a centre and 1 point on a share nine times in ten, but another choice of orbitals often changes a share by 10 to 60% of itself, and typically moves a centre by 0.1 eV, or by 0.3 for an early metal's d and 0.7 for a metal's p."}, "notes": ["Our DFT code projects the states on free atoms' orbitals, made orthogonal by Löwdin's method, and our own script averages over energy, so counts and shares are approximate.", "A shell's centre is the mean energy of the middle 80% of its filled states, over all its element's atoms, and its marks are the means around their 10% and 90% points. Its count includes its share of the bonds, so a formally empty shell has one too.", "Energies are from the Fermi level, and states are counted down to −12 eV, or −17 for Sn 5s, Sn 5p, Te 5s and Te 5p. A shell may have gaps between its marks, so its centre is a mean and needn't be a level. Weight in a distant band can pull a mark far out, and the centre too.", "Densities of states are of both spins, and are converged to about 5%, except beside narrow peaks and in dips. Those at the Fermi level are averaged over about 0.1 eV, so beside a steep edge they take in its tail.", "The rest of the states lies in shells that aren't named, such as most elements' outer s, or in no orbital, as between the atoms. Most metals' empty p shells aren't projected on, so their neighbours' counts and shares take in part of that weight.", "These states are calculated without spin–orbit coupling, which would split Sn 5p and Te 5p."], "values": {"filled_shells": {"Pd 4d": {"electrons_per_atom": 9.4, "centre_eV": -2.95, "lower_mark_eV": -4.9, "upper_mark_eV": -1.2}, "Sn 5s": {"electrons_per_atom": 1.4, "centre_eV": -7.88, "lower_mark_eV": -9.7, "upper_mark_eV": -1.2}, "Sn 5p": {"electrons_per_atom": 2.4, "centre_eV": -4.51, "lower_mark_eV": -6.1, "upper_mark_eV": -1.8}, "Te 5s": {"electrons_per_atom": 1.8, "centre_eV": -12.37, "lower_mark_eV": -13.5, "upper_mark_eV": -3.3}, "Te 5p": {"electrons_per_atom": 3.8, "centre_eV": -5.28, "lower_mark_eV": -6.9, "upper_mark_eV": -1.0}}, "states_at_the_fermi_level_per_eV_per_atom": 0.31, "mean_states_per_eV_per_atom_in_ranges_from_the_fermi_level": {"−1.5 to 0 eV": 0.77, "−0.3 to 0 eV": 0.26, "0 to 0.3 eV": 0.47, "0 to 1.5 eV": 0.4}, "shares_at_the_fermi_level_percent": {"Pd 4d": 54, "Te 5p": 17, "Sn 5p": 12, "Sn 5s": 2, "Te 5s": 1, "the rest": 14}, "states_at_the_fermi_level_per_eV_per_atom_of_its_element": {"Pd 4d": 0.22, "Sn 5s": 0.04, "Sn 5p": 0.2, "Te 5s": 0.058, "Te 5p": 0.84}}, "structure": {"cell": {"a": 4.02, "c": 16.051}, "sites": [["Pd", "1a", 0, 0, 0], ["Pd", "1b", 0, 0, 0.5], ["Pd", "2g", 0, 0, 0.2486], ["Pd", "4i", 0, 0.5, 0.1243], ["Pd", "4i", 0, 0.5, 0.3708], ["Sn", "1c", 0.5, 0.5, 0], ["Sn", "2h", 0.5, 0.5, 0.2473], ["Te", "1d", 0.5, 0.5, 0.5]], "relaxed_in": "r²SCAN", "starting_structure": "a calculated one from the Alexandria database"}, "ground_state": {"method": "r²SCAN", "program": "our DFT code", "energy_above_hull_meV_per_atom": 30, "magnetic_order": "none"}, "notes_on_the_results": {"notes": ["Within 1.5 eV of the Fermi level the density of states, per eV and atom and averaged over about 0.1 eV, is highest (1.75) at the lower end of that range. Within 1.5 eV of the Fermi level it is lowest (0.24) at −0.15 eV."]}, "run_times": {"this_property": ["Our DFT code, r²SCAN single point with density of states (16 atoms, 243 k-points, 1,024-point k-mesh for the density of states): 74 s on 16 vCPUs (Intel Xeon)."]}}